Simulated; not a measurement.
{"formula": "Na2HgF6", "space_group": "Pnnm", "property": "Bader charges", "method": {"name": "r²SCAN, with Bader's analysis of the density", "program": "our DFT code", "known_error": "In our tests on over 100 crystals, our DFT code's and VASP's mean charges of an element differed by 0.01 e in the median, and by about 0.3 e at most, in perchlorates, where our DFT code's match a calculation with all the electrons."}, "notes": ["A Bader charge is not an oxidation state: in a salt it's usually smaller, and in an alloy it also counts how the atoms share the space.", "Our own script averages the atoms' charges, and gives any maximum of the density on a bond between two like atoms of a non-metal or metalloid to those atoms.", "The values leave out spin–orbit coupling.", "The remaining notes are on the crystal's structure and ground state.", "The gap of a halide in r²SCAN is typically 25 to 35% too narrow, by our tests.", "r²SCAN can choose the wrong magnetic order, or give one to a crystal that really has none."], "values": {"mean_charges_e": {"Na": 0.91, "Hg": 1.81, "F": -0.61}, "mean_basin_volumes_Å3": {"Na": 8.4, "Hg": 14.3, "F": 17.6}}, "structure": {"cell": {"a": 5.166, "b": 5.854, "c": 9.423}, "sites": [["Na", "4e", 0, 0, 0.1886], ["Hg", "2c", 0, 0.5, 0], ["F", "4g", 0.2005, 0.1925, 0], ["F", "8h", 0.2161, 0.6568, 0.1585]], "relaxed_in": "r²SCAN", "starting_structure": "a calculated one from the Alexandria database"}, "ground_state": {"method": "r²SCAN", "program": "our DFT code", "energy_above_hull_meV_per_atom": 20, "magnetic_order": "ferromagnetic"}, "notes_on_the_results": {"notes": ["The basins leave out 4% of the cell, where the density is under 0.001 electrons per bohr³."]}, "run_times": {"this_property": ["Our DFT code, r²SCAN single point with Bader charges (18 atoms, 144 k-points, spin-polarised): 21 s on 16 vCPUs (AMD EPYC)."]}}